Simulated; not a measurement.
{"formula": "BP", "space_group": "F-43m", "property": "a dopant's or impurity's charge states, levels and formation energy", "of": {"defect": "interstitial N"}, "series": ["Guests between the atoms in BP (F-43m)", "N between the atoms in different crystals"], "results": {"r²SCAN": {"method": {"name": "r²SCAN supercell at one k-point, searched from several starting structures in PBEsol, corrected for its size, and set against HSE06's band edges, with the energies of the states that are stable or nearly so from a larger supercell of 128 atoms at four k-points", "program": "VASP 6.6.1 for the supercells and the alignment of the band edges, and our DFT code for the host's permittivities, gap in HSE06 and competing phases, with our own scripts for the search, the relaxations and the size correction", "known_error": "As it's run here, against 10 measured levels of interstitials (all in Si or Ge), this method was 0.08 eV off on average, or 7% of the gap (18% at worst), where guessing mid-gap is 27% off. Any that it didn't find in the gap (2) count as at its edge. That passed our mark. The tests of the method as it's run here weren't blind: the calculation, and our rules for which values count, were refined after results on those cases had been seen, though nothing was fitted to them. Formation energies were checked only for 8 interstitial 3d metals in Si, and were 0.43 eV (16%) from measured ones on average, and mostly too low.", "formation_energies": "They are VASP's, all raised by 0.16 eV, which is our DFT code's difference from it on single points at a charge of +1, each with its own elements. That is because VASP's PAW files here are lighter."}, "values": {"host_band_gap_in_HSE06_eV": 1.96, "stable_charges": [1, -1], "transition_levels": [{"charges": "+1/-1", "above_valence_band_eV": 1.18, "below_conduction_band_eV": 0.78}], "formation_energy_with_fermi_level_at_valence_band_top_eV": {"+1": 4.45, "0": 5.77, "-1": 6.82}, "formation_energy_with_fermi_level_in_mid_gap_eV": 5.43, "growth_for_these_energies": {"favours_the_defect": "most", "chemical_potentials_from_elements_at_0_K_eV": {"N": -1.78}, "in_equilibrium_with": ["elemental P", "solid BN from the Materials Project"]}, "capture_of_a_carrier": {"check_of_the_relaxation_energy": {"method": "r²SCAN in VASP, on its own structures, corrected for each cell's size", "in_128_atoms_with_four_k_points_eV": 0.18}, "charge_before": -1, "captures": "hole", "zero_phonon_line_eV": 1.04, "mean_phonon_energy_meV": 65, "huang_rhys_factor": 3.0, "classical_barrier_to_nonradiative_capture_eV": 0.95, "emission_peak_if_radiative_eV": 0.85, "emission_width_at_300_K_eV": 0.28}}, "bader_charges": {"method": "Bader's partition of r²SCAN's density in our DFT code, on VASP's structures and spins, in units of e. They are usually much smaller than formal charges.", "by_the_cell's_charge": {"+1": {"guest": -2.31, "nearest_neighbours": [{"element": "B", "count": 1, "mean_charge": 1.1, "in_the_perfect_crystal": 0.67}, {"element": "P", "count": 2, "mean_charge": 0.13, "in_the_perfect_crystal": -0.67}]}, "−1": {"guest": -2.09, "nearest_neighbours": [{"element": "B", "count": 1, "mean_charge": 1.42, "in_the_perfect_crystal": 0.67}, {"element": "P", "count": 1, "mean_charge": 0.4, "in_the_perfect_crystal": -0.67}]}}}, "second_code": {"method": "Our DFT code repeated the stable states in r²SCAN as single points on VASP's structures and spins, with its own PAW files and its own energies of the elements. It then searched each for a lower electronic state, with the spin free and the atoms held. The structures, the band edges, any change in a larger supercell and any hydrogen-like estimate are taken from the first calculation, so those aren't checked.", "levels_above_valence_band": {"(+1/−1)": {"VASP_eV": 1.18, "dft_eV": 1.16, "difference_as_percent_of_the_gap": -1.0}}, "formation_energy_from_the_elements_in_mid_gap": {"VASP_eV": 3.49, "dft_eV": 3.65, "difference_as_percent": 4.6}, "search_by_charge": {"+1": "It found no state more than 0.05 eV lower.", "−1": "It found no state more than 0.05 eV lower."}}, "g0w0": {"method": "Our DFT code ran G₀W₀ from r²SCAN, without spin–orbit coupling, on the host's own cell, with a k-mesh of 5×5×5, and on the defect's closed shells, with the supercell's 54 sites and one k-point. A closed shell's quasiparticle gives the level with the atoms held, and our own code corrects that for the cell's size, taking its charge as a point. VASP's energy of the relaxation that follows is added where an electron leaves, and subtracted where one arrives. A level that takes several electrons at once is the mean of its steps. These levels weren't converged in the cell's size or checked against measurements, and a d or f level can depend strongly on the functional from which G₀W₀ starts.", "host's_gap_eV": 2.16, "levels": {"(+1/−1)": {"r²SCAN's_level_as_percent_of_HSE06's_gap": 60, "G₀W₀'s_level_above_its_valence_band_eV": 1.3, "as_percent_of_its_gap": 60, "steps": [{"from_charge": 1, "to_charge": 0, "G₀W₀'s_level_with_the_atoms_held_eV": 1.68, "r²SCAN's_relaxation_energy_eV": 0.56, "change_in_a_larger_supercell_eV": 0.35}, {"from_charge": -1, "to_charge": 0, "G₀W₀'s_level_with_the_atoms_held_eV": 0.98, "change_in_a_larger_supercell_eV": -0.04}]}}}}, "HSE06": {"method": {"name": "HSE06 supercell at one k-point, with the atoms relaxed from where r²SCAN left them after a search in PBEsol, and corrected for its size, with r²SCAN's changes of energy in a larger supercell of 128 atoms at four k-points", "program": "Our DFT code, after the semilocal runs in VASP 6.6.1, with our own scripts for the search, the relaxations and the size correction", "known_error": "As it's run here, against 9 measured levels of interstitials (all in Si or Ge), this method was 0.13 eV off on average, or 12% of the gap (28% at worst), where guessing mid-gap is 26% off. Any that it didn't find in the gap (2) count as at its edge. That missed our pass mark, since it lacked over a fifth of the levels. It gave no value for 1 more. The tests of the method as it's run here weren't blind: the calculation, and our rules for which values count, were refined after results on those cases had been seen, though nothing was fitted to them."}, "values": {"host_band_gap_eV": 1.96, "stable_charges": [1, -1], "transition_levels": [{"charges": "+1/-1", "above_valence_band_eV": 1.13, "below_conduction_band_eV": 0.83}]}}, "DD-RSH-CAM": {"method": {"name": "DD-RSH-CAM supercell at one k-point, with the atoms relaxed from where r²SCAN left them after a search in PBEsol, and corrected for its size, with r²SCAN's changes of energy in a larger supercell of 128 atoms at four k-points", "program": "Our DFT code, after the semilocal runs in VASP 6.6.1, with our own scripts for the search, the relaxations and the size correction", "known_error": "As it's run here, against 9 measured levels of interstitials (all in Si or Ge), this method was 0.23 eV off on average, or 20% of the gap (54% at worst), and mostly too high, where guessing mid-gap is 26% off. Any that it didn't find in the gap (2) count as at its edge. That missed our pass mark, since it lacked over a fifth of the levels. It gave no value for 1 more. The tests of the method as it's run here weren't blind: the calculation, and our rules for which values count, were refined after results on those cases had been seen, though nothing was fitted to them."}, "values": {"host_band_gap_eV": 1.95, "stable_charges": [1, -1], "transition_levels": [{"charges": "+1/-1", "above_valence_band_eV": 1.15, "below_conduction_band_eV": 0.8}]}}}, "formation_energy_from_the_elements_in_mid_gap": {"about": "The guest comes from its element at 0 K, and any atom that it replaces returns to its own, so no compound limits their chemical potentials. The Fermi level is in the middle of HSE06's gap, and each method has its own lowest charge there. The elements have r²SCAN's structures and magnetic orders in each method, but for weak moments and moves worth under 0.05 eV, and any change that r²SCAN found in a larger supercell is added in each. Unless it's noted otherwise, the r²SCAN and rev-vdW-DF2 values are VASP's, shifted by our DFT code's difference from it on single points in r²SCAN. The HSE06 value comes from the same code and supercells as its levels, with no dispersion forces. The rev-vdW-DF2 value comes from single points in VASP on r²SCAN's structures and spins, at each charge within 0.5 eV of the lowest in r²SCAN. HSE06's and rev-vdW-DF2's formation energies haven't been checked against measurements.", "r²SCAN": {"program": "VASP, shifted towards our DFT code", "charge": 1, "energy_eV": 3.65}, "HSE06": {"program": "our DFT code", "charge": 1, "energy_eV": 3.8, "by_charge_with_fermi_level_at_valence_band_top_eV": {"+1": 2.82, "−1": 5.09}}, "rev-vdW-DF2": {"program": "VASP, shifted towards our DFT code", "charge": 1, "energy_eV": 3.63}, "agreement": {"on_the_sign": "they agree", "spread_eV": 0.17, "spread_as_percent_of_the_mean_size": 5}}, "explaining_quantities": {"about": "These are for the first supercell, and the charges that came out stable, except those whose energy is only an estimate. Each functional relaxes from the last one's structure, and stops once it's predicted to gain under 8 meV more (16 in r²SCAN, after its first step), so distances may be a few hundredths of an Å off its own minimum, or still the last one's. One k-point can split bonds that should be equal, by as much as 6% for a soft centre in a narrow gap, and so a splitting of that size doesn't show a real distortion. A guest's move off its site may be false too. Orbitals are Kohn–Sham ones at the supercell's one k-point, which misses the band edges, and count from that functional's own valence-band top with no correction for the cell's charge, so they aren't transition levels. The nearest atoms needn't all be bonded.", "host_band_edges_on_r²SCAN's_structure_with_the_mean_potentials_aligned": {"r²SCAN": {"valence_band_top_eV": 0.0, "conduction_band_bottom_eV": 1.44}, "HSE06": {"valence_band_top_eV": -0.38, "conduction_band_bottom_eV": 1.58}}, "host_static_permittivity_in_r²SCAN_principal_values": [8.8, 8.8, 8.8], "r²SCAN": {"moments_and_shares": "within VASP's atomic spheres", "by_charge": {"+1": {"no_atom_moved_in_this_functional": true, "nearest_atoms_Å": {"B": [1.41, 2.75], "P": [1.68, 1.68]}, "largest_move_of_a_host_atom_Å": 0.58, "the_cell's_moment_μB": 0, "highest_filled_orbital": {"eV": -0.54, "percent_on_the_guest": 1}, "lowest_empty_orbital": {"eV": 1.39, "percent_on_the_guest": 6}}, "-1": {"nearest_atoms_Å": {"B": [1.39, 2.51], "P": [1.58, 2.08]}, "largest_move_of_a_host_atom_Å": 0.36, "the_cell's_moment_μB": 0, "highest_filled_orbital": {"eV": 0.41, "percent_on_the_guest": 51}, "lowest_empty_orbital": {"eV": 2.19, "percent_on_the_guest": 2}}}}, "HSE06": {"moments_and_shares": "Hirshfeld's and Voronoi's, in our DFT code", "by_charge": {"+1": {"nearest_atoms_Å": {"B": [1.4], "P": [1.68, 1.68, 2.75]}, "largest_move_of_a_host_atom_Å": 0.59, "the_cell's_moment_μB": 0, "highest_filled_orbital": {"eV": -0.61, "percent_on_the_guest": 1}, "lowest_empty_orbital": {"eV": 1.96, "percent_on_the_guest": 4}}, "-1": {"nearest_atoms_Å": {"B": [1.39, 2.51], "P": [1.57, 2.09]}, "largest_move_of_a_host_atom_Å": 0.37, "the_cell's_moment_μB": 0, "highest_filled_orbital": {"eV": 0.31, "percent_on_the_guest": 41}, "lowest_empty_orbital": {"eV": 2.74, "percent_on_the_guest": 1}}}}, "DD-RSH-CAM": {"moments_and_shares": "Hirshfeld's and Voronoi's, in our DFT code", "by_charge": {"+1": {"nearest_atoms_Å": {"B": [1.4], "P": [1.68, 1.68, 2.75]}, "largest_move_of_a_host_atom_Å": 0.58, "the_cell's_moment_μB": 0, "highest_filled_orbital": {"eV": -0.6, "percent_on_the_guest": 1}, "lowest_empty_orbital": {"eV": 1.98, "percent_on_the_guest": 4}}, "-1": {"nearest_atoms_Å": {"B": [1.39, 2.51], "P": [1.57, 2.09]}, "largest_move_of_a_host_atom_Å": 0.36, "the_cell's_moment_μB": 0, "highest_filled_orbital": {"eV": 0.25, "percent_on_the_guest": 40}, "lowest_empty_orbital": {"eV": 2.73, "percent_on_the_guest": 1}}}}}, "structure": {"host": {"relaxed_in": "r²SCAN", "relaxed_by": "our DFT code", "cell": {"a": 4.536}, "sites": [["B", "4a", 0, 0, 0], ["P", "4c", 0.25, 0.25, 0.25]], "starting_structure": "a measured one from the Crystallography Open Database"}, "defect_in_r²SCAN": {"supercell_vectors_Å": [[-6.804, 0.0, 6.804], [0.0, 6.804, 6.804], [-6.804, 6.804, 0.0]], "the_16_nearest_atoms_from_the_guest_by_charge_Å": {"+1": [["B", 0.01, 0.0, -1.41], ["P", 1.14, 1.12, 0.55], ["P", -1.13, -1.13, 0.55], ["B", -0.02, 2.29, 1.52], ["B", -2.29, 0.02, 1.52], ["P", -1.21, 1.2, -2.16], ["B", 0.03, -2.3, 1.51], ["B", 2.31, -0.03, 1.51], ["P", 1.23, -1.21, -2.16], ["P", -1.14, 1.15, 2.64], ["P", 1.16, -1.15, 2.64], ["B", -2.2, -2.21, -0.81], ["B", 2.21, 2.2, -0.81], ["B", -2.24, 2.24, -0.84], ["B", 2.26, -2.25, -0.84], ["P", -1.12, 3.38, 0.3]], "-1": [["B", -0.43, -0.47, -1.24], ["P", 1.11, 1.08, 0.3], ["P", -1.45, -1.49, 0.01], ["B", -0.15, 2.14, 1.29], ["B", 2.18, -0.19, 1.29], ["B", -2.47, -0.27, 1.17], ["B", -0.23, -2.51, 1.16], ["P", -1.31, 0.89, 2.28], ["P", -1.37, 0.87, -2.26], ["P", 0.93, -1.35, 2.28], ["P", 0.92, -1.4, -2.26], ["B", 2.06, 2.01, -1.06], ["B", -2.44, 2.01, -1.07], ["B", 2.05, -2.49, -1.07], ["P", -1.3, 3.15, 0.07], ["B", -0.2, -0.24, 3.45]]}}}, "notes": {"on all the methods": ["Charges from +1 to −3 were calculated, in a supercell of 54 atoms whose images lie 9.6 Å apart. There, at one mean-value k-point, away from Γ, VASP relaxed 65 defect structures with PBEsol, and then, with r²SCAN, the best at each charge that the defect held. A relaxation stops, often at its first step in the second functional, once it is predicted to gain under 4 meV more in the first or 8 meV in the second (16 after its first step), and that gain is counted. One that runs out of steps may have up to 50 meV left. The size correction (after Kumagai and Oba) uses a static permittivity of 8.8. Of the structures in PBEsol, 36 began from random places, at charges of +1, 0 and −1. Where PBEsol left other forms near the best there, the lowest few were relaxed in r²SCAN too. Last, five in PBEsol began from the best structure of a nearby charge. That stage found no clearly lower state that is counted. Since the first supercell's size can decide between close structures, two more of them, at a charge of −1, were relaxed in r²SCAN in a larger one too. No clearly lower state came of that.", "Only its likeliest places and some random ones were calculated, so a lower one may have been missed.", "A guest that takes a host atom's site, and leaves that atom between the others, can count as this defect too, but the search often misses such forms. The values aren't compared with those of the two as separate defects, which may cost less.", "Only the nearest neighbours are listed, so longer bonds may be left out.", "Every value leaves out spin–orbit coupling, which in r²SCAN hardly changes the host's gap.", "The host was relaxed with its symmetry kept. On a coarser k-mesh that both codes took, VASP's gap with the supercell's PAW files differs from our DFT code's in HSE06 by −0.009 eV (−0.5%), and in DD-RSH-CAM by +0.012 eV (+0.6%).", "DD-RSH-CAM's share of exact exchange comes from the electronic permittivity in r²SCAN, and wasn't made self-consistent. Fitted to the screening in the random-phase approximation on r²SCAN's bands, its inverse range is 1.42 Å⁻¹.", "The search can still miss a lower structure. In 91 settled defects of a random sample, twelve further random starting structures at each charge that they held lowered the least energy at some Fermi level by over 0.1 eV in 11, in r²SCAN's first supercell. The median of those falls was 0.4 eV (17% of the gap), and the largest 1.9 eV. Counting unstable charges too, 27 of 424 states fell by over 0.1 eV. This record's values include no such further random structures.", "To scale any error here, 0.1 eV is 5.1% of this crystal's gap in HSE06. The tests and other runs of ours that the methods' notes cite mostly used earlier builds of the programs."], "on r²SCAN": ["Aligned by the mean electrostatic potential, HSE06's valence-band top lies 0.38 eV below r²SCAN's, and its conduction-band bottom 0.14 eV above r²SCAN's, whose gap is 1.44 eV with the supercell's settings. Unless it is said below, a deep level stays put while those edges move, so its depth changes by that edge's shift.", "With r²SCAN, VASP also relaxed the states that are stable or nearly so in a larger supercell, of 128 atoms whose images lie 12.8 Å apart, and corrected them likewise. That changed their energies by −0.09 eV at +1, +0.26 eV at 0 and +0.21 eV at −1. In that cell they and the perfect crystal were last relaxed with four k-points in place of one, which by itself changed their energies by up to 0.08 eV. The results include those changes, while the structures and the relaxation that follows a capture are the first cell's. Any other charge takes the change of the nearest one that was repeated. Counting from the valence-band top, the first cell alone gave (+1/0) at 0.97 eV; (0/−1) at 1.09 eV. A still larger cell might move (+1/−1) by up to as much again, either way.", "The level (+1/−1) takes more than one electron at once (negative U), and there the charge 0 lies 0.14 eV higher.", "At a charge of −1, it has 1 B at 1.39 Å and 1 P at 1.58 Å. At a charge of +1, it has 1 B at 1.41 Å and 2 P at 1.68 Å.", "From its element at 0 K, whatever else that would form, it costs 1.78 eV less.", "At a charge of −1 the defect can capture a hole from the valence-band top, which frees 1.04 eV. The atoms then move, by 0.8 amu^½ Å in mass-weighted distance, and give 0.19 eV to phonons, so the emission peaks at 0.85 eV. By the forces that set off that motion, the phonons' mean energy is 65 meV, and so the Huang–Rhys factor is 3.0. That makes the band 0.26 eV wide at half its height in the cold, and 0.28 eV at 300 K. The two states' parabolas cross 0.95 eV up, which is the classical barrier to capture without light. Any error in HSE06's gap passes into these energies. This capture is at the level (0/−1), 1.04 eV above the valence-band top and 0.92 eV below the conduction-band bottom. That isn't among the levels above, since the state at a charge of 0 misses being stable by 0.14 eV where it comes nearest. In that state, with one unpaired electron and 59% of the atoms' spin on one N, it has 1 B at 1.40 Å and 1 P at 1.59 Å. Stiff modes rule the phonons' mean energy, so the Huang–Rhys factor is a lower bound. In our tests of an earlier version of this method in GaN, emission peaks were 0.15 to 0.9 eV too low, or 4 to 26% of its gap.", "With the Fermi level at the valence-band top, the formation energy is 16.07 eV at a charge of −3. By these runs that charge is never stable, and in a larger cell the defect may not keep it.", "N₂ is taken as no richer than at 1000 K and 1 bar, and all else is at 0 K.", "The chemical potentials rest on energies at 0 K in r²SCAN, by our DFT code, of the elements, the host and any competing phases, each relaxed within its symmetry and searched for lower magnetic states in small cells. Those phases were picked from lists of known and predicted crystals by earlier calculations and learned potentials' estimates, so one may have been missed. Unmeasured cells that seem to be only the host with a little of the guest weren't counted."], "on HSE06": ["Our DFT code then relaxed the perfect cell and four of the defect's structures in HSE06, on the same lattice. The perfect cell's atoms hardly moved. The valence-band top is the perfect cell's highest level, moved by HSE06's step from its k-point to the true top, and the gap of 2.0 eV is HSE06's by our DFT code.", "At each structure's end our DFT code searched for a lower electronic state, with the net spin free. The atoms were held in that search, so it can miss a state that is lower only once they have moved. For the states that count it found none more than 0.03 eV lower.", "With r²SCAN, VASP also relaxed the states that are stable or nearly so in a larger supercell, of 128 atoms whose images lie 12.8 Å apart, and corrected them likewise. That changed their energies by −0.09 eV at +1, +0.26 eV at 0 and +0.21 eV at −1. In that cell they and the perfect crystal were last relaxed with four k-points in place of one, which by itself changed their energies by up to 0.08 eV. HSE06 wasn't run in that cell, and its energies at those charges are given the same changes. A still larger cell might move a level by up to as much again, either way. Any other charge takes the change of the nearest one that was repeated.", "As the Fermi level rises through the gap, the defect's charge goes from +1 to −1. (+1/−1) lies 1.13 eV above the valence-band top and 0.83 eV below the conduction-band bottom. It takes more than one electron at once (negative U), and there the charge 0 lies 0.18 eV higher.", "Counting from the valence-band top, the study from r²SCAN's energies, in the same gap, has (+1/−1) at 1.18 eV.", "At a charge of −1, it has 1 B at 1.39 Å and 1 P at 1.57 Å. At a charge of +1, it has 1 B at 1.40 Å and 2 P at 1.68 Å.", "The defect's own relaxation in HSE06 gained 0.01 eV at +1, 0.00 eV at 0, 0.01 eV at −1 and 0.02 eV at −3.", "The following capture's numbers are only for information, and aren't settled, since one of its two states isn't counted as stable. At a charge of 0 the defect can capture an electron from the conduction-band bottom, which frees 1.01 eV. The atoms then move, by 0.8 amu^½ Å in mass-weighted distance, and give 0.19 eV to phonons, so the emission peaks at 0.82 eV. Of that relaxation, 0.02 eV is the correction for the cell's size, mostly for the ions' polarisation beyond it. The motion and its forces are only those within the cell. By the forces that set off that motion, the phonons' mean energy is 77 meV, and so the Huang–Rhys factor is 2.5. That makes the band 0.29 eV wide at half its height in the cold, and 0.30 eV at 300 K. The two states' parabolas cross 0.87 eV up, which is the classical barrier to capture without light. Any error in HSE06's gap passes into these energies. This capture is at the level (0/−1), 0.95 eV above the valence-band top and 1.01 eV below the conduction-band bottom. That isn't among the levels above, since the state at a charge of 0 misses being stable by 0.18 eV where it comes nearest. In that state, with one unpaired electron and 50% of the atoms' spin on one N, it has 1 B at 1.40 Å and 1 P at 1.59 Å."], "on DD-RSH-CAM": ["Our DFT code then relaxed the perfect cell and four of the defect's structures in DD-RSH-CAM, on the same lattice. The perfect cell's atoms hardly moved. The valence-band top is the perfect cell's highest level, moved by DD-RSH-CAM's step from its k-point to the true top, and the gap of 2.0 eV is DD-RSH-CAM's by our DFT code. DD-RSH-CAM's share of exact exchange falls from 100% at short range to 11% at long range, which is the inverse of the crystal's electronic permittivity, and is half way between at 0.3 Å.", "At each structure's end our DFT code searched for a lower electronic state, with the net spin free. The atoms were held in that search, so it can miss a state that is lower only once they have moved. For the states that count it found none more than 0.03 eV lower.", "With r²SCAN, VASP also relaxed the states that are stable or nearly so in a larger supercell, of 128 atoms whose images lie 12.8 Å apart, and corrected them likewise. That changed their energies by −0.09 eV at +1, +0.26 eV at 0 and +0.21 eV at −1. In that cell they and the perfect crystal were last relaxed with four k-points in place of one, which by itself changed their energies by up to 0.08 eV. DD-RSH-CAM wasn't run in that cell, and its energies at those charges are given the same changes. A still larger cell might move a level by up to as much again, either way. Any other charge takes the change of the nearest one that was repeated.", "As the Fermi level rises through the gap, the defect's charge goes from +1 to −1. (+1/−1) lies 1.15 eV above the valence-band top and 0.80 eV below the conduction-band bottom. It takes more than one electron at once (negative U), and there the charge 0 lies 0.12 eV higher.", "Counting from the valence-band top, the study from r²SCAN's energies, in HSE06's gap of 2.0 eV, has (+1/−1) at 1.18 eV. That puts (+1/−1) 0.78 eV below HSE06's conduction-band bottom.", "At a charge of −1, it has 1 B at 1.39 Å and 1 P at 1.57 Å. At a charge of +1, it has 1 B at 1.40 Å and 2 P at 1.68 Å.", "The defect's own relaxation in DD-RSH-CAM gained 0.01 eV at +1, 0.00 eV at 0, 0.01 eV at −1 and 0.02 eV at −3.", "The following capture's numbers are only for information, and aren't settled, since one of its two states isn't counted as stable. At a charge of −1 the defect can capture a hole from the valence-band top, which frees 1.03 eV. The atoms then move, by 0.8 amu^½ Å in mass-weighted distance, and give 0.19 eV to phonons, so the emission peaks at 0.83 eV. By the forces that set off that motion, the phonons' mean energy is 65 meV, and so the Huang–Rhys factor is 3.0. That makes the band 0.26 eV wide at half its height in the cold, and 0.29 eV at 300 K. The two states' parabolas cross 0.91 eV up, which is the classical barrier to capture without light. Any error in DD-RSH-CAM's gap passes into these energies. This capture is at the level (0/−1), 1.03 eV above the valence-band top and 0.93 eV below the conduction-band bottom. That isn't among the levels above, since the state at a charge of 0 misses being stable by 0.12 eV where it comes nearest. In that state, with one unpaired electron and 52% of the atoms' spin on one N, it has 1 B at 1.40 Å and 1 P at 1.59 Å."]}, "run_times": ["HSE06 single point, with a search for lower states, in our DFT code (54 atoms): 9 s on one H200.", "HSE06 relaxation, with a search for lower states, in our DFT code (54 atoms): 8 s on one H200.", "HSE06 band edges of the host in our DFT code (2 atoms): 9 s on 16 vCPUs (AMD EPYC).", "HSE06 relaxation, with a search for lower states, in our DFT code, 4 runs (55 atoms): 83 to 167 s each on 8 vCPUs (AMD EPYC, Intel Xeon).", "DD-RSH-CAM single point, with a search for lower states, in our DFT code (54 atoms): 16 s on one H200.", "DD-RSH-CAM relaxation, with a search for lower states, in our DFT code (54 atoms): 9 s on one H200.", "DD-RSH-CAM band edges of the host in our DFT code (2 atoms): 10 s on 16 vCPUs (AMD EPYC).", "DD-RSH-CAM relaxation, with a search for lower states, in our DFT code, 4 runs (55 atoms): 109 to 230 s each on 8 vCPUs (AMD EPYC, Intel Xeon).", "HSE06 single point, with a search for lower states, in our DFT code (55 atoms): 41 s on 8 vCPUs (AMD EPYC).", "DD-RSH-CAM single point, with a search for lower states, in our DFT code (55 atoms): 209 s on 8 vCPUs (Intel Xeon).", "HSE06 single point of a reference in our DFT code (2 atoms): 8 s on 8 vCPUs (AMD EPYC).", "r²SCAN single point, with a search for lower states, in our DFT code, 3 runs (54 to 55 atoms): 23 to 32 s each on 8 vCPUs (AMD EPYC, Intel Xeon).", "r²SCAN single point of a reference in our DFT code (2 atoms): 3 s on 8 vCPUs (AMD EPYC).", "G₀W₀ of the host in our DFT code (2 atoms): 6 s on 16 vCPUs (AMD EPYC).", "G₀W₀ of a doped supercell in our DFT code, 2 runs (55 atoms): 22 to 40 s each on 16 vCPUs (Intel Xeon)."]}